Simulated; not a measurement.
{"formula": "TaOBr2Cl", "space_group": "C2/m", "property": "refractive index and optical absorption", "method": {"name": "r²SCAN+rVV10 by independent particles, moved to HSE06's gap, without excitons, local fields, phonons or spin–orbit coupling", "program": "dft", "known_error": "In our tests on 54 crystals with direct gaps over 1.2 eV, it missed the refractive index measured below the gap by 3% on average, while Abbe numbers were about a quarter too high, and absorption near the edge was often only half the measured."}, "notes": ["Local fields would lower the index and the absorption most for light polarised perpendicular to its chains.", "The onsets share the error of HSE06's gap. In our tests on 25 oxides of early transition metals to which it gave 2 to 4 eV, HSE06 missed the measured gap, mostly an edge of absorption, by 0.4 eV on average, and was usually too wide.", "The remaining notes are on the crystal's structure and ground state.", "The gap of a halide in r²SCAN+rVV10 is typically 25 to 35% too narrow, by our tests."], "caution": "Some of these results are doubtful; see the notes after them.", "values": {"refractive_index_at_long_wavelengths": 2.15, "electronic_permittivity": 4.64, "refractive_index_at_589_nm": 2.27, "refractive_index_at_589_nm_by_polarisation": {"along b": 2.2, "at 42° from a": 2.22, "at 15° from c": 2.38}, "birefringence_at_long_wavelengths": 0.152, "birefringence_at_589_nm": 0.188, "abbe_number": 13, "onset_of_direct_absorption_at_1_per_μm_eV": 3.48, "onset_above_band_gap_eV": 0.07, "onset_of_direct_absorption_at_10_per_μm_eV": 3.84, "direct_absorption_at_589_nm_per_μm": 0, "efficiency_of_an_ideal_solar_cell_0.5_μm_thick_by_direct_absorption_percent": 1.3}, "structure": {"cell": {"a": 12.992, "b": 3.805, "c": 11.246, "beta": 117.29}, "sites": [["Ta", "4i", 0.1217, 0, 0.1972], ["O", "4i", 0.3916, 0, 0.8225], ["Br", "4i", 0.1106, 0, 0.9515], ["Br", "4i", 0.0993, 0, 0.4001], ["Cl", "4i", 0.3186, 0, 0.2861]], "relaxed_in": "r²SCAN+rVV10", "starting_structure": "a calculated one from the Open Quantum Materials Database"}, "ground_state": {"method": "r²SCAN+rVV10", "program": "dft", "energy_above_hull_meV_per_atom": 2, "magnetic_order": "none"}, "notes_on_the_results": {"notes": ["Every transition is moved up by 0.74 eV, which makes the least direct gap 3.48 eV, as in HSE06. The band gap in HSE06 is 3.41 eV, and without phonons nothing is absorbed between the two.", "The transition across r²SCAN+rVV10's least direct gap, at Γ, is forbidden or nearly so: its Kane energy 2|p|²/m is under 0.01 eV. The first transition at that point whose mean Kane energy is 1 eV or more lies 0.35 eV higher.", "Some polarisation reaches 1 per μm at 3.48 eV, and at 3.74 eV all of them do, a spread of 0.26 eV. The first polarisation lies perpendicular to the ab plane and the last along a, 88° apart.", "Up to 10 eV, the mean ε₂, smoothed by 0.1 eV, has peaks of 7.3 at 4.3 eV, 4.2 at 6.8 eV and 3.2 at 8.6 eV.", "Spin–orbit coupling, which is left out, narrows the least direct gap by 0.14 eV, and may move the onsets by as much."]}, "run_times": {"this_property": ["HSE06 single point with band energies, 2 runs (10 atoms, 36 k-points): 14 s (bands at 1 k-point) and 20 s (bands at 4 k-points) on 16 vCPUs (Intel Xeon).", "r²SCAN+rVV10 single point with independent-particle optics (10 atoms, 80 k-points, 40-point k-mesh for the optics, 96 bands, k·p interpolation between the k-points): 66 s on 4 vCPUs (Intel Xeon).", "r²SCAN+rVV10 single point with independent-particle optics (10 atoms, 80 k-points, 1 k-point for the optics, 31 empty bands): 42 s on 4 vCPUs (Intel Xeon).", "Together these used 16 vCPU-minutes."]}}